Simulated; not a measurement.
{"property": "core-level binding energies and their shifts (XPS)", "molecule": "AlH3(NMe3)", "molecule_name": "trihydrido(trimethylamine)aluminium", "structure_from": "One conformer of a single free molecule, which r²SCAN+rVV10 in our DFT code relaxed from the learned potential OrbMol's. Some such vapours are largely dimers, and some of these compounds may never have been made.", "series": ["Core levels of compounds of Al, as free molecules, changing the ligands"], "definition": "A binding energy is the energy that takes one electron out of that atom's core shell, with the other electrons relaxed and the nuclei held, as in the main line of an X-ray photoelectron spectrum (XPS). It counts from the vacuum level. A shift is this line less the other, so that a positive one is a higher binding energy. Its initial-state part is the change in the depth of the shell's Kohn–Sham level without a hole, and its final-state part is the rest, which is negative where the hole is better screened. Satellites, multiplets and vibrations are left out.", "method": "Plane-wave PAW DFT in VASP 6.6.1, in r²SCAN, HSE06, RPBE and PBEsol, all on that one structure, with a cutoff of 450 eV, real-space projectors, Gaussian smearing of 0.05 eV and a cube 15 Å wide, with the Coulomb kernel cut off. The PAW files are Al_GW, H, C and N_GW. Each energy is the difference of two self-consistent total energies, with and without the hole (ΔSCF). The hole is spherical and has no spin, and the rest of the core is frozen. The runs have no spin. The electron leaves the molecule. With a hole the bands' fillings are held, with few or no empty bands, so VASP's warnings of too few bands and of their order are expected. The energy is minimised until a step gains under 3 meV, or for at most 40 steps (twice, if those still gain over 30), in PBEsol from the ground state's orbitals, and then in each other functional from the last one's. That aims at the state which grows out of the ground state, though where the hole pulls an empty level down, electrons can drift into it. Charges are Bader's, from critic2, and count the hole's own. They're only a rough guide to a shift, since a hole makes its atom's basin swell, and the border between two atoms of one element moves easily.", "scale": "The calculation gives only differences, so each functional is made to match one measured line of each element, which no shift depends on: Al 2p3/2 at 72.7 eV from the Fermi level in aluminium (as given by Preobrajenski et al., 2021), with HSE06 made to match r²SCAN on AlCl3 gas instead; C 1s at 290.84 eV in CH4 gas (as given by Wang and Chong, 2025); N 1s at 405.52 eV in NH3 gas (as given by Jana and Herbert, 2023). ", "known_errors": "Our lab check was on free molecules. r²SCAN missed 90 measured shifts between two gases or two atoms of one by 0.14 eV on average, or 7% of their mean size (HSE06 by 0.16 eV, RPBE by 0.21 eV and PBEsol by 0.17 eV), and by 0.8 at most, and had the right sign in 86 of the 86 of 0.2 eV or more. That met our own marks. It didn't cover all of this molecule's elements. The scale of Al is set in a metallic crystal, and carries over to other materials less well. On such scales r²SCAN's binding energies of gases were off from measurements by -0.1 to +0.1 eV for Sn, -1.2 to -0.3 eV for Ti, -1.1 to -0.3 eV for Cr, +0.3 to +0.4 eV for Fe and +0.2 to +0.9 eV for Co (at most 0.3%), and no other element was tested. A distance between such a line and another element's has that error too, and shifts between like compounds should be surer. On the molecules by which we chose the PAW files, r²SCAN's shifts differed on average from those of all-electron PySCF, whose whole core relaxes, by 0.15 eV for Al (6%; 6 molecules; 0.09 eV in the final-state part alone), 0.05 eV for C (1%; 10 molecules; 0.03 eV in the final-state part alone) and 0.04 eV for N (1%; 8 molecules; 0.02 eV in the final-state part alone). A line also depends on its structure: bonds 0.02 Å shorter moved one molecule's Hf 4f by 0.22 eV.", "second_code": "PySCF repeated the shifts on the same structures, also with a spherical hole that has no spin, but always in the line's own shell, and with the whole core relaxed. Its r²SCAN has all electrons, scalar relativity (X2C), and Dyall's triple-zeta basis, with its core functions on the hole's atom. That missed 84 of our check's measured shifts by 0.14 eV on average, or 7%, where VASP's r²SCAN missed them by 0.13. Its CCSD(T) correlates the valence of a Hartree–Fock state, in which our own script holds the hole as a fixed potential. It has no relativity, and def2-TZVP, which is uncontracted on the hole's atom. That missed 59 of our check's measured shifts by 0.07 eV on average, or 3%, where VASP's r²SCAN missed them by 0.10.", "lines": [{"line": "Al 2p3/2", "atom": "Al1", "which_is": "Al bonded to 3 H and N", "atoms_like_it_with_itself": 1, "bond_lengths_ang": {"H": [1.6, 1.6, 1.6], "N": [2.04]}, "binding_energy_eV": {"r²SCAN": 78.48, "HSE06": 78.42, "RPBE": 78.45, "PBEsol": 78.43}, "shifts": [{"from": "free AlCl3's Al bonded to 3 Cl", "eV": {"r²SCAN": -4.16, "HSE06": -4.22, "RPBE": -3.94, "PBEsol": -3.98}, "initial-state_part_in_r²SCAN_eV": -4.03, "final-state_part_in_r²SCAN_eV": -0.13}], "that_shift_in_PySCF": {"eV": {"r²SCAN": -4.02, "CCSD(T)": -4.11}}, "in_r²SCAN": {"bader_charge_without_and_with_the_hole_e": [2.21, 2.2]}}, {"line": "C 1s", "atom": "C2", "which_is": "C bonded to 3 H and N", "atoms_like_it_with_itself": 3, "bond_lengths_ang": {"H": [1.09, 1.09, 1.09], "N": [1.48]}, "binding_energy_eV": {"r²SCAN": 292.14, "HSE06": 292.15, "RPBE": 292.06, "PBEsol": 292.1}, "shifts": [{"from": "free CH4's C bonded to 4 H", "eV": {"r²SCAN": 1.3, "HSE06": 1.31, "RPBE": 1.22, "PBEsol": 1.26}, "initial-state_part_in_r²SCAN_eV": 1.95, "final-state_part_in_r²SCAN_eV": -0.65}], "that_shift_in_PySCF": {"eV": {"r²SCAN": 1.29, "CCSD(T)": 1.4}}, "in_r²SCAN": {"bader_charge_without_and_with_the_hole_e": [0.4, -0.8]}}, {"line": "N 1s", "atom": "N3", "which_is": "N bonded to 3 C and Al", "atoms_like_it_with_itself": 1, "bond_lengths_ang": {"C": [1.48, 1.48, 1.48], "Al": [2.04]}, "binding_energy_eV": {"r²SCAN": 406.57, "HSE06": 406.61, "RPBE": 406.52, "PBEsol": 406.71}, "shifts": [{"from": "free NH3's N bonded to 3 H", "eV": {"r²SCAN": 1.05, "HSE06": 1.09, "RPBE": 1.0, "PBEsol": 1.19}, "initial-state_part_in_r²SCAN_eV": 2.57, "final-state_part_in_r²SCAN_eV": -1.52}], "that_shift_in_PySCF": {"eV": {"r²SCAN": 1.06, "CCSD(T)": 1.08}}, "in_r²SCAN": {"bader_charge_without_and_with_the_hole_e": [-1.27, -1.22]}}], "agreement_of_the_functionals": {"shifts_whose_sign_they_agree_on": 3, "shifts_whose_sign_they_disagree_on": 0, "their_mean_span": "0.19 eV, or 9% of the shifts' mean size"}, "structure": {"about": "In Å. The atoms with lines are numbered.", "atoms": ["Al1 0.00 0.00 0.00", "C2 -0.77 2.26 1.62", "N3 0.29 1.91 0.65", "H -1.46 0.14 -0.65", "H 0.10 -0.79 1.39", "H 1.24 -0.14 -1.01", "C 1.61 2.00 1.31", "C 0.24 2.83 -0.50", "H 1.64 1.31 2.14", "H 2.38 1.73 0.59", "H 1.79 3.02 1.67", "H -0.73 1.56 2.45", "H -0.64 3.28 1.99", "H -1.74 2.17 1.13", "H 0.39 3.86 -0.17", "H 1.01 2.56 -1.21", "H -0.74 2.74 -0.98"]}, "run_times": ["a molecule's ground state and core hole in PySCF, in r²SCAN, 3 runs (17 atoms): 153 to 157 s each on 16 vCPUs (AMD EPYC).", "a molecule's ground state and core hole in PySCF, in CCSD(T), 3 runs (17 atoms): 695 to 1,013 s each on 16 vCPUs (AMD EPYC, Intel Xeon)."]}